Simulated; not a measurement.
{"formula": "VPt12Ga3", "space_group": "P4/mmm", "property": "electric field gradients and quadrupole couplings", "method": {"name": "r²SCAN", "program": "dft", "known_error": "These runs use the DFT code's usual PAW data, as the ground state did."}, "notes": ["The gradients are for atoms at rest. Vzz is the tensor's principal value of largest size. A coupling is the size of eQVzz/h, for the isotope's tabulated quadrupole moment Q (Stone, IAEA, INDC(NDS)-0833, 2021). A site's number counts its element's sites in the structure's order.", "Spin–orbit coupling is left out, which can move the gradients at and beside Pt. In our tests it moved some heavy elements' by next to nothing, and Bi's in Bi₂Se₃ by over half.", "The gradients are those of the magnetic state, whose order, uneven filling of the orbitals or slight distortion can give a site a gradient or an asymmetry that the structure's symmetry forbids. Where it makes a site's atoms differ, the largest is given. An NQR line leaves out the hyperfine field of that order, which would split it.", "The remaining notes are on the crystal's structure and ground state.", "r²SCAN can give a metal moments that are too large, or that the real one lacks, and can choose the wrong order."], "caution": "Some of these results are doubtful; see the notes after them.", "values": {"sites": {"V": {"Vzz_1e21_V_per_m2": -2.64, "asymmetry": 0.0, "isotope": "51V", "quadrupole_coupling_size_MHz": 3.32, "highest_NQR_line_MHz": 0.712}, "Pt1": {"Vzz_1e21_V_per_m2": -8.4, "asymmetry": 0.0, "Vzz_axis": "along c"}, "Pt2": {"Vzz_1e21_V_per_m2": -12.3, "asymmetry": 0.0, "Vzz_axis": "along c"}, "Pt3": {"Vzz_1e21_V_per_m2": -13.1, "asymmetry": 0.0, "Vzz_axis": "along c"}, "Pt4": {"Vzz_1e21_V_per_m2": -10.5, "asymmetry": 0.0, "Vzz_axis": "at right angles to c"}, "Pt5": {"Vzz_1e21_V_per_m2": -14.5, "asymmetry": 0.1, "Vzz_axis": "at right angles to c"}, "Ga1": {"Vzz_1e21_V_per_m2": 0.26, "asymmetry": 0.0, "isotope": "69Ga", "quadrupole_coupling_size_MHz": 1.07, "highest_NQR_line_MHz": 0.535}, "Ga2": {"Vzz_1e21_V_per_m2": 0.28, "asymmetry": 0.0, "isotope": "69Ga", "quadrupole_coupling_size_MHz": 1.17, "highest_NQR_line_MHz": 0.587}}}, "structure": {"cell": {"a": 3.906, "c": 15.613}, "sites": [["V", "1a", 0, 0, 0], ["Pt", "1c", 0.5, 0.5, 0], ["Pt", "1d", 0.5, 0.5, 0.5], ["Pt", "2h", 0.5, 0.5, 0.2481], ["Pt", "4i", 0, 0.5, 0.122], ["Pt", "4i", 0, 0.5, 0.3746], ["Ga", "1b", 0, 0, 0.5], ["Ga", "2g", 0, 0, 0.2536]], "relaxed_in": "r²SCAN", "starting_structure": "a calculated one from the Alexandria database"}, "ground_state": {"method": "r²SCAN", "program": "dft", "energy_above_hull_meV_per_atom": 4, "magnetic_order": "antiferromagnetic", "kind_of_order_is_decided_in_this_method": false}, "notes_on_the_results": {"notes": ["By Löwdin's projections in the DFT code, Pt2's d orbitals hold 8.95 electrons, and dxy + dx²−y² − (dxz + dyz)/2 − dz² is +0.06, with z along the axis of Vzz; Pt3's d orbitals hold 8.97 electrons, and dxy + dx²−y² − (dxz + dyz)/2 − dz² is +0.05, with z along the axis of Vzz; Pt5's d orbitals hold 8.96 electrons, and dxy + dx²−y² − (dxz + dyz)/2 − dz² is +0.05, with z along the axis of Vzz. These counts move charge from anions to cations, so they compare only between sites with like neighbours, and to about 0.03 electron. A positive imbalance makes Vzz more positive, but uneven p orbitals, which aren't counted, often outweigh it.", "The gradient at Pt1, Pt2, Pt3, Pt4 and Pt5 is what is left of large parts that cancel.", "At V, Ga1 and Ga2, a coarser mesh of k-points may change the gradient by up to a quarter, or by 0.04 × 10²¹ V/m² where it is small.", "We haven't compared a gradient at Pt1, Pt2, Pt3, Pt4 and Pt5 with measurement, so the known error doesn't cover it.", "The remaining notes are on the crystal's structure and ground state.", "The magnetic order is undecided, since the lowest states are too close to rank with confidence."]}, "run_times": {"this_property": ["r²SCAN single point with electric field gradients (32 atoms, 200 k-points, spin-polarised): 4.2 min on 16 vCPUs (Intel Xeon).", "r²SCAN single point with electric field gradients on a coarser k-mesh as a check (32 atoms, 128 k-points, spin-polarised): 69 s on 16 vCPUs (Intel Xeon).", "r²SCAN single point (32 atoms, 576 k-points, spin-polarised): 3.6 min on 16 vCPUs (AMD EPYC).", "Together these used 2.4 vCPU-hours."]}}